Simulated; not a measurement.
{"formula": "HgF", "space_group": "I4/mmm", "property": "formation and cohesive energy", "units": {"formation energy": "eV per atom", "cohesive energy": "eV per atom"}, "notes": ["The measured volume is a single paper's, mostly at room temperature, and other papers' can differ from it by 1 or 2%.", "These energies are for 0 K, without zero-point motion, and without spin–orbit coupling unless their method names it.", "The starting structure is a measured one from the Crystallography Open Database, with 4 atoms in the primitive cell.", "A method without structure_from relaxed the crystal itself. Its time sums all of its runs on this crystal, with any search of magnetic orders. A method with structure_from starts from that ground state, whose runs its time leaves out, and so does one with relaxed_again_from, which then relaxes the crystal by its own method. Runs on elements and free atoms, which many crystals share, are mostly left out too. Machines differ, so like runs' times can differ severalfold. K-points are counted before symmetry."], "notes_on_several_methods": [{"methods": ["RPBE", "vdW-DF2", "LAK", "r²SCAN-L"], "note": "Its formation energy is from fcc Hg (space group Fm-3m, not its usual form) and F₂ molecules."}], "calculated": {"learned potentials": [{"method": "MACE-MPA-0 (a learned potential that was trained on PBE), at its own relaxed structure and not DFT's", "program": "UPET 0.3.1; MACE 0.3.16; ASE 3.30", "values": {"formation energy": -1.192}, "vCPU_hours": 0.43, "longest_run": "The learned potentials MACE-MPA-0, PET-MAD, PET-OMat and PET-OMATPES, relaxation in each (6 atoms): 57 s on 4 vCPUs (Intel Xeon)", "time_is_shared_with": ["PET-MAD", "PET-OMATPES", "PET-OMat"]}, {"method": "PET-MAD (a learned potential that was trained on r²SCAN), at its own relaxed structure and not DFT's", "program": "UPET 0.3.1; MACE 0.3.16; ASE 3.30", "values": {"formation energy": -1.366}, "vCPU_hours": 0.43, "longest_run": "The learned potentials MACE-MPA-0, PET-MAD, PET-OMat and PET-OMATPES, relaxation in each (6 atoms): 57 s on 4 vCPUs (Intel Xeon)", "time_is_shared_with": ["PET-OMATPES", "PET-OMat", "MACE-MPA-0"]}, {"method": "PET-OMat (a learned potential that was trained on PBE), at its own relaxed structure and not DFT's", "program": "UPET 0.3.1; MACE 0.3.16; ASE 3.30", "values": {"formation energy": -1.18}, "vCPU_hours": 0.43, "longest_run": "The learned potentials MACE-MPA-0, PET-MAD, PET-OMat and PET-OMATPES, relaxation in each (6 atoms): 57 s on 4 vCPUs (Intel Xeon)", "time_is_shared_with": ["PET-MAD", "PET-OMATPES", "MACE-MPA-0"]}, {"method": "PET-OMATPES (a learned potential that was trained on r²SCAN), at its own relaxed structure and not DFT's", "program": "UPET 0.3.1; MACE 0.3.16; ASE 3.30", "values": {"formation energy": -1.339}, "vCPU_hours": 0.43, "longest_run": "The learned potentials MACE-MPA-0, PET-MAD, PET-OMat and PET-OMATPES, relaxation in each (6 atoms): 57 s on 4 vCPUs (Intel Xeon)", "time_is_shared_with": ["PET-MAD", "PET-OMat", "MACE-MPA-0"]}], "the local density approximation": [{"method": "LDA", "program": "our DFT code", "notes": ["Its PAW files were made for PBE, and in tests two programs' LDA formation energies typically differed by 0.01 eV per atom, and by 0.02 in oxides."], "values": {"formation energy": -1.299}, "volume_above_measured_percent": -6.8, "vCPU_hours": 0.02, "longest_run": "Our DFT code, LDA single point with band energies (4 atoms, 147 k-points, bands at 14 k-points): 6 s on 4 vCPUs (Intel Xeon)"}], "GGAs": [{"method": "BLYP", "program": "our DFT code", "caution": "Some of these results are doubtful; see the notes after them.", "values": {"formation energy": -1.107}, "volume_above_measured_percent": 21.7, "vCPU_hours": 0.029, "longest_run": "Our DFT code, BLYP relaxation (4 atoms, 512 k-points, 2 steps): 8 s on 4 vCPUs (Intel Xeon)", "notes_on_the_results": {"notes": ["Its layers, chains or molecules are all but unbound in this functional, so its volume probably depends on where the relaxation stopped."]}}, {"method": "PBE", "program": "VASP 6.6.1", "values": {"formation energy": -1.202}, "volume_above_measured_percent": 13.3, "notes_on_the_results": {"notes": ["Its formation energy is from simple cubic Hg (space group Pm-3m, not its usual form) and F₂ molecules."]}}, {"method": "PBE", "program": "our DFT code", "values": {"formation energy": -1.198}, "volume_above_measured_percent": 13.2, "vCPU_hours": 0.017, "longest_run": "Our DFT code, PBE relaxation (4 atoms, 147 k-points, 8 steps): 4 s on 4 vCPUs (AMD EPYC)"}, {"method": "PBEsol", "program": "our DFT code", "values": {"formation energy": -1.182}, "volume_above_measured_percent": 0.9, "vCPU_hours": 0.021, "longest_run": "Our DFT code, PBEsol single point with band energies (4 atoms, 147 k-points, bands at 12 k-points): 6 s on 4 vCPUs (Intel Xeon)"}, {"method": "PBEsol", "program": "VASP 6.6.1", "values": {"formation energy": -1.181}, "volume_above_measured_percent": 1.0}, {"method": "revPBE", "program": "our DFT code", "caution": "Some of these results are doubtful; see the notes after them.", "values": {"formation energy": -1.072}, "volume_above_measured_percent": 31.7, "vCPU_hours": 0.021, "longest_run": "Our DFT code, revPBE relaxation (4 atoms, 147 k-points, 9 steps): 4 s on 4 vCPUs (AMD EPYC)", "notes_on_the_results": {"notes": ["Its layers, chains or molecules are all but unbound in this functional, so its volume probably depends on where the relaxation stopped."]}}, {"method": "RPBE", "program": "our DFT code", "caution": "Some of these results are doubtful; see the notes after them.", "values": {"formation energy": -1.066}, "volume_above_measured_percent": 39.5, "vCPU_hours": 0.027, "longest_run": "Our DFT code, RPBE relaxation (4 atoms, 400 k-points, 2 steps): 8 s on 4 vCPUs (Intel Xeon)", "notes_on_the_results": {"notes": ["Its layers, chains or molecules are all but unbound in this functional, so its volume probably depends on where the relaxation stopped."]}}], "GGAs with dispersion forces": [{"method": "BEEF-vdW", "program": "VASP 6.6.1", "values": {"formation energy": -1.197}, "volume_above_measured_percent": 21.6, "notes_on_the_results": {"notes": ["Its formation energy is from fcc Hg (space group Fm-3m, not its usual form; BEEF-vdW hardly binds mercury, so this is a much expanded insulator, and not the metal) and F₂ molecules."]}}, {"method": "optB86b-vdW", "program": "VASP 6.6.1", "values": {"formation energy": -1.246}, "volume_above_measured_percent": 3.1}, {"method": "optB88-vdW", "program": "VASP 6.6.1", "values": {"formation energy": -1.273}, "volume_above_measured_percent": 4.5}, {"method": "PBE+D3", "program": "our DFT code", "values": {"formation energy": -1.197}, "volume_above_measured_percent": 5.4, "vCPU_hours": 0.018, "longest_run": "Our DFT code, PBE+D3 single point with band energies (4 atoms, 147 k-points, bands at 12 k-points): 4 s on 4 vCPUs (Intel Xeon)"}, {"method": "rev-vdW-DF2", "program": "VASP 6.6.1", "values": {"formation energy": -1.237}, "volume_above_measured_percent": 4.3}, {"method": "revPBE+D3", "program": "our DFT code", "values": {"formation energy": -1.138}, "volume_above_measured_percent": 7.7, "vCPU_hours": 0.02, "longest_run": "Our DFT code, revPBE+D3 relaxation (4 atoms, 147 k-points, 8 steps): 4 s on 4 vCPUs (AMD EPYC)"}, {"method": "rVV10", "program": "VASP 6.6.1", "values": {"formation energy": -1.266}, "volume_above_measured_percent": 4.1}, {"method": "vdW-DF-cx", "program": "VASP 6.6.1", "values": {"formation energy": -1.195}, "volume_above_measured_percent": 1.7}, {"method": "vdW-DF2", "program": "VASP 6.6.1", "values": {"formation energy": -1.224}, "volume_above_measured_percent": 15.0}, {"method": "vdW-DF3-opt2", "program": "VASP 6.6.1", "values": {"formation energy": -1.256}, "volume_above_measured_percent": 2.8}, {"method": "BEEF-vdW, with its ensemble's spread", "program": "VASP 6.6.1", "relaxed_again_from": "r²SCAN+rVV10", "uncertainty_of_the_calculation": {"formation energy": 0.15}, "values": {"formation energy": -1.197}}], "meta-GGAs": [{"method": "LAK", "program": "VASP 6.6.1", "values": {"formation energy": -1.367}, "volume_above_measured_percent": 5.6}, {"method": "MS2", "program": "VASP 6.6.1", "values": {"formation energy": -1.132}, "volume_above_measured_percent": 1.3}, {"method": "OFR2", "program": "VASP 6.6.1", "notes": ["In our tests this functional took one or more elements, which it isn't run on, to energies that seem too low by over 0.1 eV per atom. A compound could do the same."], "values": {"formation energy": -1.199}, "volume_above_measured_percent": -0.1}, {"method": "r²SCAN", "program": "our DFT code", "values": {"formation energy": -1.358, "cohesive energy": 2.03}, "volume_above_measured_percent": 1.2, "vCPU_hours": 0.023, "longest_run": "Our DFT code, r²SCAN relaxation (4 atoms, 147 k-points, 7 steps): 4 s on 4 vCPUs (AMD EPYC)"}, {"method": "r²SCAN", "program": "VASP 6.6.1", "values": {"formation energy": -1.362, "cohesive energy": 2.01}, "volume_above_measured_percent": 1.4}, {"method": "r²SCAN", "program": "ABINIT 10.8.3", "notes": ["With this program's PAW files, the formation energies of some oxides, nitrides and fluorides lay 0.04 to 0.07 eV per atom from another program's in tests."], "values": {"formation energy": -1.342}, "volume_above_measured_percent": 1.2}, {"method": "r²SCAN+D3", "program": "our DFT code", "values": {"formation energy": -1.362}, "volume_above_measured_percent": -1.1, "vCPU_hours": 0.029, "longest_run": "Our DFT code, r²SCAN+D3 relaxation (4 atoms, 512 k-points, 3 steps): 11 s on 4 vCPUs (Intel Xeon)"}, {"method": "r²SCAN+D4", "program": "our DFT code", "values": {"formation energy": -1.369}, "volume_above_measured_percent": -0.5, "vCPU_hours": 0.019, "longest_run": "Our DFT code, r²SCAN+D4 relaxation (4 atoms, 147 k-points, 7 steps): 4 s on 4 vCPUs (AMD EPYC)"}, {"method": "r²SCAN+rVV10", "program": "our DFT code", "values": {"formation energy": -1.377, "cohesive energy": 2.19}, "volume_above_measured_percent": -2.6, "vCPU_hours": 0.024, "longest_run": "Our DFT code, r²SCAN+rVV10 relaxation (4 atoms, 147 k-points, 9 steps): 5 s on 4 vCPUs (AMD EPYC)"}, {"method": "r²SCAN-L", "program": "VASP 6.6.1", "notes": ["In our tests this functional took one or more elements, which it isn't run on, to energies that seem too low by over 0.1 eV per atom. A compound could do the same."], "values": {"formation energy": -1.277}, "volume_above_measured_percent": 3.8}, {"method": "SCAN", "program": "VASP 6.6.1", "values": {"formation energy": -1.324}, "volume_above_measured_percent": 0.8}, {"method": "r²SCAN+rVV10, corrected for spin–orbit coupling", "program": "our DFT code", "structure_from": "r²SCAN+rVV10", "spin_orbit_shift_from": {"formation energy": "r²SCAN+rVV10+SOC in our DFT code", "cohesive energy": "r²SCAN+rVV10+SOC in our DFT code"}, "values": {"formation energy": -1.361}, "vCPU_hours": 0.0067, "longest_run": "Our DFT code, r²SCAN+rVV10+SOC single point with band energies (4 atoms, 100 k-points, bands at 9 k-points): 6 s on 4 vCPUs (Intel Xeon)"}, {"method": "r²SCAN, corrected for spin–orbit coupling", "program": "our DFT code", "structure_from": "r²SCAN", "spin_orbit_shift_from": {"formation energy": "r²SCAN+SOC in our DFT code", "cohesive energy": "r²SCAN+SOC in our DFT code"}, "values": {"formation energy": -1.345}, "vCPU_hours": 0.0044, "longest_run": "Our DFT code, r²SCAN+SOC single point with band energies (4 atoms, 72 k-points, bands at 11 k-points): 4 s on 4 vCPUs (AMD EPYC)"}], "hybrid functionals": [{"method": "B3LYP", "program": "our DFT code", "values": {"formation energy": -1.242}, "volume_above_measured_percent": 15.1, "vCPU_hours": 0.14, "longest_run": "Our DFT code, B3LYP relaxation (4 atoms, 75 k-points, 8 steps): 12 s on 16 vCPUs (AMD EPYC)"}, {"method": "HSE06", "program": "our DFT code", "values": {"formation energy": -1.274}, "volume_above_measured_percent": 9.4, "vCPU_hours": 0.15, "longest_run": "Our DFT code, HSE06 relaxation (4 atoms, 75 k-points, 8 steps): 11 s on 16 vCPUs (AMD EPYC)"}, {"method": "HSE06", "program": "VASP 6.6.1", "values": {"formation energy": -1.276}, "volume_above_measured_percent": 9.6}, {"method": "HSE06+D3", "program": "our DFT code", "values": {"formation energy": -1.238}, "volume_above_measured_percent": 1.2, "vCPU_hours": 0.13, "longest_run": "Our DFT code, HSE06+D3 relaxation (4 atoms, 64 k-points, 8 steps): 13 s on 16 vCPUs (AMD EPYC)"}, {"method": "HSEsol", "program": "our DFT code", "values": {"formation energy": -1.254}, "volume_above_measured_percent": 0.0, "vCPU_hours": 0.2, "longest_run": "Our DFT code, HSEsol relaxation (4 atoms, 75 k-points, 7 steps): 28 s on 16 vCPUs (AMD EPYC)"}, {"method": "PBE0", "program": "our DFT code", "values": {"formation energy": -1.284}, "volume_above_measured_percent": 8.4, "vCPU_hours": 0.12, "longest_run": "Our DFT code, PBE0 relaxation (4 atoms, 75 k-points, 9 steps): 14 s on 16 vCPUs (AMD EPYC)"}, {"method": "r²SCAN0", "program": "our DFT code", "values": {"formation energy": -1.406}, "volume_above_measured_percent": 0.6, "vCPU_hours": 0.11, "longest_run": "Our DFT code, r²SCAN0 relaxation (4 atoms, 75 k-points, 8 steps): 11 s on 16 vCPUs (AMD EPYC)"}, {"method": "r²SCANh", "program": "our DFT code", "values": {"formation energy": -1.373}, "volume_above_measured_percent": 0.9, "vCPU_hours": 0.11, "longest_run": "Our DFT code, r²SCANh relaxation (4 atoms, 75 k-points, 6 steps): 10 s on 16 vCPUs (AMD EPYC)"}, {"method": "HSE06, corrected for spin–orbit coupling", "program": "our DFT code", "structure_from": "HSE06", "spin_orbit_shift_from": {"formation energy": "r²SCAN+SOC in our DFT code"}, "values": {"formation energy": -1.263}, "vCPU_hours": 0.27, "longest_run": "Our DFT code, HSE06+SOC single point with band energies (4 atoms, 75 k-points, bands at 2 k-points): 59 s on 16 vCPUs (AMD EPYC)"}], "the RPA": [{"method": "RPA", "program": "VASP 6.6.1", "structure_from": "r²SCAN+rVV10", "uncertainty_of_the_calculation": {"formation energy": 0.03, "cohesive energy": 0.07}, "notes": ["The RPA's orbitals, r²SCAN's and not PBEsol's, were chosen here partly because they matched measured energies and volumes slightly better, in tests that may have included this crystal."], "values": {"formation energy": -1.25, "cohesive energy": 1.82}}], "quantum Monte Carlo and coupled clusters": [{"method": "AFQMC", "program": "Our DFT code; VASP 6.6.1", "structure_from": "r²SCAN+rVV10", "uncertainty_of_the_calculation": {"cohesive energy": 0.14}, "notes": ["Our DFT code calculated the energy by auxiliary-field quantum Monte Carlo (AFQMC) for the structure that r²SCAN+rVV10 relaxed, in a supercell of 8 atoms at one k-point, with a basis made from PBEsol's orbitals. VASP carried it to the infinite crystal by the random-phase approximation (RPA) on Hartree–Fock orbitals."], "values": {"cohesive energy": 2.0}}]}, "without_a_value": [{"methods": ["AM05 in VASP"], "why": "It ran, and gave no value of this that we count. Its report says: Elemental F couldn't be calculated in AM05, so there is no formation energy."}, {"methods": ["revTPSS in VASP"], "why": "It gave no result. The electrons did not reach self-consistency."}, {"methods": ["diffusion Monte Carlo on cohesion"], "why": "Our set-up doesn't run it: This tool has no energy for a free atom of Hg."}]}